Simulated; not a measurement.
{"formula": "Sc4As3Se", "space_group": "Cmmm", "property": "phonon-limited electrical resistivity", "method": {"name": "Harmonic phonons and their coupling to the electrons by linear response in r²SCAN, without spin–orbit coupling, and then the Boltzmann equation, whose result our own script scales to the converged plasma energy", "program": "dft", "known_error": "In our tests it gave 0.35 to 1.6 times the measured resistivities of 37 compounds, and typically 0.85 times."}, "notes": ["The mesh of phonons stands for a supercell 12 Å wide. The electrons' smearing of 0.4 eV, with which the phonons were calculated, can hide a weak charge-density wave. For the sums over the Fermi surface, the phonons and their coupling were interpolated onto a much denser mesh.", "The resistivity that is given without an axis is the inverse of the conductivity's mean over directions, the mean free path is a mean too, and the plasma energy a root mean square.", "In our tests on 20 superconductors, λ in r²SCAN was typically 1.5 times the value inferred from experiment."], "values": {"resistivity_300K_microohm_cm": 17, "resistivity_by_axis_300K_microohm_cm": {"a": 17, "b": 16, "c": 17}, "resistivity_rise_300K_percent_per_K": 0.39, "resistivity_77K_microohm_cm": 1.7, "resistivity_of_8nm_wire_along_best_of_three_axes_300K_microohm_cm": 32, "current_weighted_mean_free_path_300K_nm": 14, "drude_lifetime_300K_fs": 20, "electronic_thermal_conductivity_by_wiedemann_franz_300K_W_per_m_K": 44, "plasma_energy_eV": 3.8, "plasma_energy_by_axis_eV": {"a": 3.8, "b": 3.8, "c": 3.9}, "root_mean_square_fermi_speed_1e6_m_per_s": 0.69, "states_of_both_spins_at_fermi_level_per_eV_per_atom": 0.24, "electron_phonon_coupling_lambda": 0.18, "transport_electron_phonon_coupling": 0.22, "phonon_energy_below_which_half_of_the_transport_coupling_lies_meV": 26, "phonon_energy_below_which_half_of_the_resistivity_at_77K_lies_meV": 23}, "structure": {"cell": {"a": 7.749, "b": 10.932, "c": 3.865}, "sites": [["Sc", "4g", 0.2578, 0, 0], ["Sc", "4j", 0, 0.2533, 0.5], ["As", "2c", 0.5, 0, 0.5], ["As", "4e", 0.25, 0.25, 0], ["Se", "2d", 0, 0, 0.5]], "relaxed_in": "r²SCAN", "starting_structure": "a calculated one from the Alexandria database"}, "ground_state": {"method": "r²SCAN", "program": "dft", "energy_above_hull_meV_per_atom": 1, "magnetic_order": "none"}, "notes_on_the_results": {"notes": ["In μΩ cm, the resistivity is 1207 times the transport coupling, λ_tr, over the square of the plasma energy in eV, times 0.92 for how fully 300 K excites the phonons, and times 0.98 for the rest: the current favours the states that scatter least, and the bands change within kT of the Fermi level. The rise with temperature and the value at 77 K are by Ziman's formula, which at 77 K lay 10 to 80% above the full Boltzmann equation in our tests.", "The wire is a square one along b, the best of three directions at right angles, whose walls scatter every electron diffusely. Wires in other directions may differ: in our two tests on cubic metals, they gave up to 7% more in NiAl, and about twice as much in ReO₃.", "The mean free path isn't scaled to the converged plasma energy, and its convergence with the mesh for the Fermi surface wasn't checked. With an eighth of the points on the mesh for the Fermi surface, the resistivity comes out 1% higher, and the wire's differs by under 1%. The full mesh's density of states is within 3% of the converged one. The phonons' own mesh wasn't refined. At q = (0, 0, 0.5), q = (0, 1, 0.5) and q = (0.5, 0.5, 0.5) in the reciprocal axes of the cell that is given, where a distortion would double the primitive cell, the phonons are merely interpolated, so an instability there could be missed."]}, "run_times": {"this_property": ["r²SCAN single point, 2 runs (8 atoms): 5 s (54 k-points) and 26 s (600 k-points) on 4 vCPUs (Intel Xeon).", "r²SCAN relaxation (8 atoms, 240 k-points, 2 steps): 7 s on 4 vCPUs (Intel Xeon 6975P-C).", "r²SCAN DFPT electron–phonon coupling with its ground state, Boltzmann resistivity and Eliashberg equations (8 atoms, 324 k-points, 12-point q-mesh, 6,144-point fine k- and q-mesh): 80 min on 60 vCPUs (Intel Xeon).", "Together these used 80 vCPU-hours."]}}